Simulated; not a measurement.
{"formula": "Dy", "space_group": "P6_3/mmc", "property": "sound speeds, the Debye temperature, and rough estimates of the thermal conductivity", "method": {"name": "Christoffel's equation for sound, starting from the crystal as relaxed in RPBE", "program": "dft", "run_in": "RPBE", "by_quantity": ["Debye temperature, longitudinal speed of sound, transverse speed of sound: RPBE, from the elastic constants"], "in_general": "The elastic constants, from strained cells in the ground state's own method, give the speeds and the Debye temperature. Cahill's model gives the conductivity of a glass, and Slack's formula a rough one for the crystal, with no scattering calculated and the anharmonicity guessed from Poisson's ratio. In our test on 51 measured crystals, with r²SCAN's elastic constants, Slack's was typically off by a factor of 2.6, either way. The ground state's own program gives the stresses. Our own scripts fit the elastic constants to them, and apply the published formulas.", "caveats": ["Our PAW files hold the 4f electrons of Dy in the core, as those of a trivalent ion, so its 4f moments and levels are left out unless a method treats that shell by name."]}, "values": {"longitudinal_sound_speed_of_a_polycrystal_in_km/s": 3.02, "shear_sound_speed_of_a_polycrystal_in_km/s": 1.8, "Debye_mean_of_the_sound_speeds_in_km/s": 1.99, "highest_sound_speed_in_any_direction_in_km/s": 3.13, "lowest_sound_speed_in_any_direction_in_km/s": 1.77, "acoustic_impedance_of_a_polycrystal_in_MRayl": 24.4, "Debye_temperature_from_the_elastic_constants_in_K": 184, "least_lattice_thermal_conductivity_at_300_K_by_Cahill's_model_in_W/(m_K)": 0.35, "lattice_thermal_conductivity_at_300_K_by_Slack's_formula_in_W/(m_K)": null}, "structure": {"cell": {"a": 3.676, "c": 5.707}, "sites": [["Dy", "2c", "1/3", "2/3", 0.25]], "relaxed_in": "RPBE", "starting_structure": "a measured one from the Crystallography Open Database"}, "notes_on_the_results": {"notes": ["Sound, from the elastic constants by the DFT code's RPBE: in a polycrystal 3.02 km/s lengthwise and 1.80 in shear, from a bulk modulus of 38.8 GPa, a shear modulus of 26.2 GPa and a density of 8.08 g/cm³. Its acoustic impedance is 24.4 MRayl.", "The three waves' speeds in km/s are 3.01, 1.79 and 1.77 along a; 3.13, 1.77 and 1.77 along c. Over all directions they range from 1.77 to 3.13.", "Debye temperature: 184 K, from a mean speed of 1.99 km/s, which is over the single crystal's directions and weights the slowest waves most.", "Cahill's model gives 0.35 W/(m K) at 300 K for the conductivity that its lattice would have as a glass, which is roughly the least that it could have.", "In RPBE it is a metal, whose electrons carry and scatter heat, so Slack's estimate is left out."]}, "run_times": {"this_calculation": ["RPBE relaxation in a fixed cell for the elastic constants, 2 runs (2 atoms, 7,260 k-points, 1 step): 3 to 5 s each on 4 vCPUs (AMD EPYC).", "RPBE relaxation in a fixed cell for the elastic constants, 2 runs (2 atoms, 7,260 k-points, 3 steps): 12 to 16 s each on 16 vCPUs (AMD EPYC).", "Together these used 8.0 vCPU-minutes."]}}